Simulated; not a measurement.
{"material": "amorphous Y₀.₇Ga₀.₃O₁.₅ on Ge", "family": "amorphous insulators on silicon, germanium and other cubic channels", "design": {"channel": "Ge", "host": "Y", "guest": "Ga", "share": 0.3, "nitrogen": 0}, "what": "one cell of amorphous Y₀.₇Ga₀.₃O₁.₅", "formula": "Ga12Y28O60", "method": "Quenched from the melt with the learned potential PET-MAD, which also gave the vibrations, and relaxed with its cell in r²SCAN (our DFT code). The gap with vibrations is from one snapshot, so its difference from the gap at rest is noisy. A gap is at Γ. It passes over one filled level for every 20 anions, and up to as many empty ones that are spread over fewer than ten atoms. The optical permittivity is from r²SCAN in VASP.", "check_against_measurements": {"summary": "This method failed its check, against internal photoemission from one group on 12 channels and photoemission from seven groups on silicon. Between channels, a change in the insulator's conduction edge over the channel's valence edge was 0.68 eV off (root mean square), where 0.5 was allowed and predicting no change gives 0.70. A change of insulator was 0.69 eV off for electrons, against 0.64, and 0.87 for holes, against 0.92. Without silica, both were about twice as far off as predicting no change. Against internal photoemission, the conduction edges of insulators other than silica lay 0.5 eV too low on silicon, on average, and 0.5 eV too high on germanium. Barriers for holes were 0.7 eV too high on average, and Al₂O₃'s and HfO₂'s on silicon 0.9 to 2.3 eV too high. Nine of the alloy channels weren't compared, SiGe among them. The channel's gap, which the barrier for electrons subtracts, is unchecked, as are the density, the permittivity and the bonds.", "properties": {}}, "caveats": ["By our own rule, a cell is partly crystallised if its cations' strongest Bragg peak is over half a perfect crystal's. Glassy ones have 0.15 to 0.4 of it, and some lie between.", "The hybrid's gaps of these glasses can miss those of real films by about 2 eV either way. Silica's is 9.9 eV against a measured 8.9 (Afanas'ev and Stesmans, 2000)."], "quench_ps": 14.7, "partly_crystallised": false, "density_g_cm3": 4.917, "optical_permittivity_zz": 3.574, "gap_ev": {"r2scan": 3.641, "hse06": 4.656, "dielectric_dependent_pbe0": 5.665, "dielectric_dependent_pbe0_with_vibrations": 5.347}, "cations": {"Ga": {"anions_around": 4.083, "median_bond_angstrom": 1.856}, "Y": {"anions_around": 6.179, "median_bond_angstrom": 2.285}}, "largest_force_left_ev_angstrom": 0.054, "structure_from_learned_potential": {"lattice_angstrom": [[11.398, 0.0, 0.0], [0.0, 11.398, 0.0], [0.0, 0.0, 11.398]], "sites_fractional": [["Y", 0.057, 0.4021, 0.9663], ["Y", 0.9504, 0.4587, 0.388], ["O", 0.3872, 0.6976, 0.4698], ["Ga", 0.5083, 0.9724, 0.723], ["Ga", 0.7444, 0.6873, 0.2857], ["O", 0.9827, 0.2976, 0.8014], ["Y", 0.7813, 0.4503, 0.1214], ["Ga", 0.7968, 0.5181, 0.855], ["O", 0.7753, 0.1105, 0.2762], ["O", 0.7062, 0.4116, 0.9428], ["Y", 0.5461, 0.6846, 0.9191], ["O", 0.9138, 0.5422, 0.9584], ["Y", 0.5615, 0.8141, 0.4534], ["Ga", 0.0964, 0.6586, 0.29], ["O", 0.7755, 0.4352, 0.3144], ["O", 0.4221, 0.8753, 0.3157], ["O", 0.6951, 0.8444, 0.301], ["Y", 0.5191, 0.978, 0.0417], ["O", 0.2319, 0.4544, 0.0241], ["O", 0.2954, 0.2262, 0.2273], ["Y", 0.442, 0.2959, 0.6132], ["Y", 0.147, 0.3533, 0.6648], ["Y", 0.7496, 0.0648, 0.5074], ["O", 0.1142, 0.494, 0.8043], ["O", 0.8425, 0.9034, 0.5267], ["O", 0.2556, 0.5561, 0.6345], ["O", 0.8501, 0.0754, 0.8357], ["O", 0.5707, 0.333, 0.7592], ["Y", 0.2526, 0.8343, 0.415], ["O", 0.3305, 0.0306, 0.0391], ["Y", 0.3078, 0.5211, 0.4516], ["O", 0.4286, 0.9005, 0.5954], ["Ga", 0.8837, 0.3314, 0.6714], ["O", 0.8549, 0.6531, 0.3987], ["Ga", 0.0451, 0.941, 0.1323], ["Y", 0.3766, 0.7293, 0.6679], ["Y", 0.6883, 0.1613, 0.7905], ["Y", 0.9286, 0.7108, 0.0539], ["O", 0.5068, 0.4588, 0.5291], ["Y", 0.1078, 0.6625, 0.7006], ["O", 0.4734, 0.5905, 0.768], ["O", 0.2452, 0.7098, 0.2596], ["Y", 0.3758, 0.3856, 0.1248], ["Y", 0.4284, 0.6971, 0.2292], ["Ga", 0.7632, 0.9534, 0.2116], ["Y", 0.3052, 0.5113, 0.8518], ["O", 0.7805, 0.2154, 0.6272], ["O", 0.4508, 0.2768, 0.9836], ["O", 0.9377, 0.7177, 0.6336], ["O", 0.5543, 0.2411, 0.3937], ["O", 0.9059, 0.8767, 0.1832], ["O", 0.7089, 0.6506, 0.8232], ["O", 0.4472, 0.789, 0.0574], ["O", 0.9944, 0.5875, 0.1913], ["O", 0.3177, 0.3318, 0.7627], ["O", 0.1237, 0.5437, 0.4033], ["O", 0.9222, 0.327, 0.0882], ["Y", 0.0445, 0.1181, 0.841], ["Ga", 0.8441, 0.9698, 0.9563], ["O", 0.6372, 0.7264, 0.6071], ["O", 0.2012, 0.8167, 0.6094], ["Y", 0.6227, 0.5445, 0.6582], ["O", 0.611, 0.3446, 0.1731], ["O", 0.9704, 0.0481, 0.0294], ["O", 0.1084, 0.8215, 0.051], ["O", 0.796, 0.4627, 0.7052], ["Y", 0.7838, 0.8119, 0.7065], ["Y", 0.2483, 0.0077, 0.6372], ["O", 0.4686, 0.8436, 0.8254], ["O", 0.716, 0.9719, 0.0558], ["O", 0.0159, 0.2756, 0.3329], ["O", 0.8684, 0.8252, 0.8949], ["O", 0.5941, 0.6419, 0.3321], ["O", 0.1277, 0.1557, 0.6619], ["O", 0.1653, 0.2091, 0.9768], ["O", 0.668, 0.9935, 0.687], ["O", 0.4081, 0.4977, 0.277], ["O", 0.2124, 0.998, 0.8302], ["Ga", 0.2291, 0.1347, 0.1094], ["Y", 0.9425, 0.1808, 0.1907], ["O", 0.9854, 0.3863, 0.5614], ["O", 0.2601, 0.0375, 0.4393], ["O", 0.5898, 0.0048, 0.4503], ["O", 0.5331, 0.0701, 0.8724], ["Y", 0.4432, 0.0633, 0.3565], ["O", 0.4111, 0.1136, 0.6832], ["Y", 0.5854, 0.4423, 0.3516], ["Ga", 0.9289, 0.7745, 0.4782], ["Y", 0.2695, 0.8537, 0.9486], ["Ga", 0.6308, 0.2044, 0.2503], ["O", 0.2513, 0.7044, 0.833], ["O", 0.2747, 0.3246, 0.5042], ["O", 0.4736, 0.5151, 0.9892], ["O", 0.5413, 0.085, 0.1932], ["Ga", 0.5495, 0.3843, 0.9153], ["O", 0.7548, 0.6483, 0.1279], ["O", 0.0605, 0.793, 0.3844], ["Y", 0.1806, 0.2055, 0.3859], ["Y", 0.3493, 0.1646, 0.8686], ["O", 0.1153, 0.0659, 0.2107]]}, "structure_after_r2scan": {"lattice_angstrom": [[11.455, 0.316, 0.244], [0.316, 11.213, 0.158], [0.244, 0.158, 11.286]], "sites_fractional": [["Y", 0.0673, 0.4261, 0.0136], ["Y", 0.954, 0.4547, 0.3657], ["O", 0.3729, 0.7068, 0.4624], ["Ga", 0.5101, 0.9735, 0.7251], ["Ga", 0.7412, 0.6839, 0.2861], ["O", 0.9779, 0.3184, 0.7909], ["Y", 0.7679, 0.4435, 0.1083], ["Ga", 0.8099, 0.49, 0.8392], ["O", 0.7761, 0.1048, 0.2757], ["O", 0.7174, 0.3764, 0.9267], ["Y", 0.5474, 0.6829, 0.9137], ["O", 0.8996, 0.5335, 0.957], ["Y", 0.5519, 0.8217, 0.4522], ["Ga", 0.1119, 0.6518, 0.2645], ["O", 0.7764, 0.4332, 0.3057], ["O", 0.413, 0.8899, 0.3134], ["O", 0.6873, 0.8446, 0.295], ["Y", 0.5242, 0.9787, 0.049], ["O", 0.2478, 0.4595, 0.0492], ["O", 0.296, 0.2164, 0.2428], ["Y", 0.4387, 0.2991, 0.6157], ["Y", 0.1437, 0.3852, 0.6848], ["Y", 0.7417, 0.0582, 0.4989], ["O", 0.1182, 0.5122, 0.8386], ["O", 0.8376, 0.8914, 0.5157], ["O", 0.2303, 0.5685, 0.6352], ["O", 0.8594, 0.0892, 0.8311], ["O", 0.5691, 0.3353, 0.7544], ["Y", 0.2359, 0.8497, 0.4071], ["O", 0.3345, 0.0339, 0.0447], ["Y", 0.302, 0.5256, 0.4528], ["O", 0.427, 0.9037, 0.6004], ["Ga", 0.8943, 0.3176, 0.6495], ["O", 0.8589, 0.6439, 0.3884], ["Ga", 0.0453, 0.924, 0.1245], ["Y", 0.371, 0.7293, 0.6651], ["Y", 0.6911, 0.1642, 0.785], ["Y", 0.9183, 0.7061, 0.042], ["O", 0.5, 0.4658, 0.5325], ["Y", 0.1026, 0.689, 0.7268], ["O", 0.47, 0.5885, 0.769], ["O", 0.2458, 0.7304, 0.2375], ["Y", 0.387, 0.3738, 0.1449], ["Y", 0.4314, 0.703, 0.2343], ["Ga", 0.7646, 0.9501, 0.2058], ["Y", 0.3104, 0.5144, 0.8719], ["O", 0.7886, 0.2079, 0.6121], ["O", 0.4522, 0.2785, 0.9855], ["O", 0.9418, 0.7045, 0.6289], ["O", 0.5486, 0.2467, 0.3982], ["O", 0.9061, 0.8631, 0.1802], ["O", 0.7116, 0.6321, 0.8184], ["O", 0.4584, 0.7901, 0.0596], ["O", 0.0175, 0.5764, 0.163], ["O", 0.3105, 0.3389, 0.773], ["O", 0.1338, 0.5234, 0.3696], ["O", 0.9199, 0.3245, 0.0927], ["Y", 0.0455, 0.1402, 0.8535], ["Ga", 0.8511, 0.971, 0.9442], ["O", 0.6307, 0.7243, 0.6048], ["O", 0.1937, 0.8304, 0.6149], ["Y", 0.6217, 0.5366, 0.6563], ["O", 0.6069, 0.3447, 0.1746], ["O", 0.9693, 0.0419, 0.0257], ["O", 0.1027, 0.8074, 0.0296], ["O", 0.8013, 0.4541, 0.6826], ["Y", 0.7781, 0.7992, 0.6973], ["Y", 0.2509, 0.0125, 0.6479], ["O", 0.4625, 0.8464, 0.8264], ["O", 0.7218, 0.9715, 0.049], ["O", 0.02, 0.2679, 0.3214], ["O", 0.8726, 0.8237, 0.8782], ["O", 0.5935, 0.6437, 0.3406], ["O", 0.1282, 0.1718, 0.655], ["O", 0.1561, 0.2195, 0.0016], ["O", 0.6704, 0.9896, 0.6852], ["O", 0.4136, 0.5039, 0.2815], ["O", 0.2111, 0.0126, 0.8425], ["Ga", 0.2265, 0.1313, 0.1299], ["Y", 0.9483, 0.1701, 0.1912], ["O", 0.0066, 0.3668, 0.5394], ["O", 0.2471, 0.0471, 0.4505], ["O", 0.58, 0.0117, 0.448], ["O", 0.539, 0.07, 0.8747], ["Y", 0.4257, 0.0787, 0.3562], ["O", 0.4109, 0.1165, 0.6909], ["Y", 0.5867, 0.4441, 0.3556], ["Ga", 0.9304, 0.7591, 0.47], ["Y", 0.2777, 0.8573, 0.9574], ["Ga", 0.6305, 0.2007, 0.2555], ["O", 0.2608, 0.7114, 0.8389], ["O", 0.2766, 0.3369, 0.5187], ["O", 0.4891, 0.5138, 0.9949], ["O", 0.5423, 0.0908, 0.1952], ["Ga", 0.5565, 0.3795, 0.9161], ["O", 0.754, 0.6452, 0.1283], ["O", 0.0622, 0.7763, 0.3753], ["Y", 0.1493, 0.2229, 0.4486], ["Y", 0.3507, 0.1681, 0.8798], ["O", 0.1156, 0.036, 0.2094]]}, "run_times": ["r²SCAN and HSE06 on the channel's crystal in our DFT code (8 atoms): 44 s on 16 vCPUs (Intel Xeon).", "melt, quench and vibrations of the glass with PET-MAD, 6 runs (100 atoms): 1,458 to 2,044 s each on 4 vCPUs (AMD EPYC).", "r²SCAN relaxation of the glass in our DFT code, 6 runs (100 atoms): 153 to 437 s each on 16 vCPUs (AMD EPYC, Intel Xeon).", "levels of the glass in our DFT code, once with HSE06 and twice with dielectric-dependent PBE0, 6 runs (100 atoms): 248 to 917 s each on 16 vCPUs (AMD EPYC, Intel Xeon).", "melt and quench of the insulator on the channel with PET-MAD, 10 runs (229 atoms): 571 to 1,191 s each on 16 vCPUs (AMD EPYC, Intel Xeon).", "r²SCAN relaxation of the stack in our DFT code, 10 runs (229 atoms): 255 to 550 s each on 16 vCPUs (AMD EPYC, Intel Xeon)."]}